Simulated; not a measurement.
{"material": "amorphous Ge₃₉Sb₂₂Te₃₉", "family": "selector and phase-change alloys", "design": {"base": "Ge", "second": "Te", "second_percent": 39, "third": "Sb", "third_percent": 22, "fourth": null, "fourth_percent": 0}, "nominal_atomic_percent": {"Ge": 39.0, "Sb": 22.0, "Te": 39.0}, "method": "One cell of this glass, which learned potentials quenched from the melt and DFT then relaxed. One cell's values scatter about the glass's. The melts were cooled under a load, which was chosen to bring six trial glasses near their measured densities. So fast a quench leaves more disorder than a real glass has, and the composition may really crystallise or unmix. The cells were relaxed in r²SCAN+rVV10 at one k-point, without spin, first by VASP and then more tightly by our DFT code, which moved this cell's atoms by up to 0.13 Å. The density, the neighbours, the spectrum and HSE06's levels are our DFT code's, of the cells as it left them. The moduli, the formation energy and any dielectric constant are VASP's, of the cells as VASP had left them. A cell counts as relaxed if no force is over 0.15 eV/Å. A learned potential proposes how the ions follow a strain or a field, and directions in which it slides are pinned. That can leave one cell's modulus a fifth too high. The moduli are Voigt's averages, an upper bound. Neighbours are counted within 0.4 Å of the sum of their covalent radii but not across four-membered rings, and their means are over the atoms. The mean bond length averages each kind of bond's median. The formation energy is from the elements' crystals and molecules, whose runs had their own cutoff and k-meshes, with no correction. The electrons' responses are plain r²SCAN's. The spectrum is our DFT code's, of independent electrons on a 2×2×2 mesh, with the empty bands raised by HSE06's shift. Tauc's line is fitted where α is 100,000 to 400,000 per cm. The index is at 1550 nm, from that spectrum alone. The index leaves out the defects' absorption, below the Tauc gap or under 0.25 eV in r²SCAN. A nearly gapless cell's index can be a fifth from the others'. In plain r²SCAN this cell's gap is 0.26 eV at Γ, but it has none on the spectrum's mesh, so a gap at Γ overstates its band gap.", "check_against_measurements": {"summary": "Against measurements on chalcogenide films and glasses, this method's mean error, and its root-mean-square error in a change, were: density 3% low and 4% (32 cases, and 1 with no value); Young's modulus 14% low and 20% (32 cases); index 7% high and 11% (18 cases); dielectric constant κ 4% high and 24% (8 cases, and 2 with no value); Tauc gap 22% low and 29% (27 cases). Over amorphous materials of all sorts, they were 1% high and 2% for 50 bond lengths, and 1% high and 13% for 53 coordination numbers. Between like materials the Tauc gap did no better than predicting no change. There were too few cases to judge dielectric constant κ. No formation energy or thermal conductivity was compared. The check didn't have our DFT code's relaxation, spectra and levels, so the errors with those are untested.", "properties": {"density": {"bar": "met", "least_change_taken_as_resolved": "10%"}, "Young's modulus": {"bar": "missed, with an error in a change of 20%, against a bar of 13% and 44% for predicting no change", "least_change_taken_as_resolved": "22%"}, "refractive index": {"bar": "missed, with an error in a change of 11%, against a bar of 3.5% and 22% for predicting no change", "least_change_taken_as_resolved": "13%"}, "mean bond length": {"bar": "missed, with an error in a change of 2.7% among films, against a bar of 2% and 22% for predicting no change", "least_change_taken_as_resolved": "4%"}, "mean coordination number": {"bar": "missed, with an error in a change of 13% (15% among films), against a bar of 10% and 69% for predicting no change", "least_change_taken_as_resolved": "17%"}}, "failed": {"Tauc gap, between like materials": "an error in a change of 29%, against a bar of 9% and 24% for predicting no change"}}, "atoms_in_the_cell": {"Ge": 39, "Sb": 22, "Te": 39}, "density_g_per_cm3": 5.703, "youngs_modulus_gpa": null, "mean_coordination": 3.08, "mean_bond_length_angstrom": 2.727, "formation_energy_ev_per_atom": 0.089, "refractive_index": 5.198, "tauc_gap_ev": 0.305, "bulk_modulus_gpa": null, "shear_modulus_gpa": null, "hse06_gap_between_levels_at_gamma_ev": 0.357, "failures": ["It gave no response to a field. As VASP had left it, its gap in r²SCAN is under 0.25 eV, which is too narrow for a finite field."], "structure_from_the_learned_potential": {"cubic_cell_side_angstrom": 14.458, "positions_angstrom": {"Ge": [[12.765, 5.92, 13.1], [11.264, 9.252, 6.007], [5.776, 8.627, 0.275], [7.208, 3.972, 7.06], [8.732, 13.571, 13.148], [5.751, 0.94, 3.325], [0.129, 9.577, 3.087], [10.397, 9.978, 2.245], [14.192, 6.663, 8.804], [6.31, 2.37, 0.535], [11.624, 12.668, 7.566], [3.979, 11.19, 7.238], [13.49, 5.456, 6.826], [6.803, 10.892, 0.158], [12.576, 11.654, 13.499], [2.075, 6.461, 11.982], [8.041, 12.688, 3.132], [8.953, 5.599, 10.237], [12.497, 3.6, 3.912], [11.066, 5.701, 6.429], [0.32, 10.229, 6.998], [4.074, 2.856, 1.563], [1.389, 12.403, 10.299], [4.81, 0.628, 12.66], [3.586, 11.494, 2.543], [6.755, 5.417, 9.032], [12.166, 0.279, 6.265], [0.642, 5.082, 10.442], [6.171, 10.935, 11.939], [9.684, 1.438, 1.25], [4.834, 13.327, 6.087], [2.316, 8.617, 10.702], [9.682, 3.79, 6.976], [10.585, 12.249, 3.301], [1.359, 13.764, 13.211], [12.749, 6.165, 2.807], [12.275, 7.966, 9.509], [0.144, 3.242, 7.027], [1.493, 8.339, 8.341]], "Sb": [[5.375, 7.758, 8.814], [7.232, 14.24, 0.968], [0.572, 2.644, 4.452], [1.86, 1.056, 0.822], [10.308, 5.906, 3.9], [4.434, 7.941, 4.791], [4.198, 2.86, 4.343], [14.324, 14.346, 4.684], [7.865, 12.159, 8.579], [1.463, 3.236, 13.428], [13.636, 0.016, 1.864], [5.459, 3.416, 10.353], [6.829, 1.679, 8.439], [3.942, 5.596, 1.37], [3.73, 10.897, 10.682], [0.491, 7.282, 14.021], [10.204, 11.451, 12.087], [7.314, 3.474, 12.705], [13.409, 3.598, 11.883], [8.435, 6.228, 13.191], [4.237, 5.25, 12.952], [2.387, 11.19, 13.393]], "Te": [[1.594, 12.617, 7.566], [9.228, 9.584, 14.33], [11.407, 7.874, 11.918], [9.96, 3.215, 9.499], [13.282, 1.421, 8.323], [8.108, 3.403, 2.158], [4.233, 0.903, 7.614], [1.011, 4.874, 1.228], [6.688, 13.585, 11.275], [6.489, 8.902, 6.476], [7.303, 14.155, 5.274], [10.788, 5.323, 0.259], [12.979, 11.029, 4.735], [6.1, 4.919, 4.906], [6.398, 10.667, 3.075], [7.742, 9.725, 10.052], [9.615, 11.418, 6.333], [12.565, 8.709, 1.485], [9.717, 1.657, 12.961], [3.303, 8.695, 1.056], [2.096, 3.632, 8.818], [0.061, 6.785, 4.831], [6.976, 6.558, 1.385], [5.692, 7.632, 12.257], [2.771, 10.25, 4.966], [12.784, 10.479, 8.946], [0.23, 9.704, 12.07], [0.794, 11.774, 1.626], [9.998, 7.3, 8.263], [4.584, 13.144, 0.147], [13.354, 13.895, 12.255], [12.247, 2.526, 1.481], [10.138, 13.555, 9.63], [3.464, 13.976, 3.898], [2.566, 0.352, 11.09], [9.284, 8.525, 4.139], [3.194, 6.664, 7.076], [10.466, 2.03, 5.122], [11.157, 13.19, 0.853]]}}, "structure_relaxed_by_dft": {"cubic_cell_side_angstrom": 14.508, "positions_angstrom": {"Ge": [[12.749, 5.958, 13.111], [11.37, 9.423, 6.172], [5.807, 8.688, 0.262], [7.263, 3.96, 7.164], [8.753, 13.714, 13.149], [5.61, 1.247, 3.83], [0.164, 9.503, 3.183], [10.5, 10.182, 2.255], [14.236, 6.639, 8.867], [6.345, 2.127, 1.605], [11.687, 12.84, 7.619], [4.105, 11.045, 7.224], [13.465, 5.5, 6.881], [6.902, 10.962, 0.268], [12.5, 11.731, 13.312], [2.039, 6.469, 12.005], [8.115, 12.986, 3.084], [9.116, 5.609, 10.306], [12.511, 3.692, 3.826], [11.035, 5.731, 6.442], [0.405, 10.135, 6.911], [3.928, 2.998, 1.858], [1.404, 12.349, 10.193], [4.648, 0.437, 12.713], [3.657, 11.506, 2.542], [6.913, 5.444, 9.105], [12.304, 0.365, 6.281], [0.635, 5.054, 10.492], [6.188, 11.099, 12.019], [9.758, 1.406, 1.064], [4.907, 13.262, 6.104], [2.305, 8.595, 10.675], [9.741, 3.774, 7.055], [10.674, 12.534, 3.221], [1.034, 13.739, 13.065], [12.755, 6.282, 2.82], [12.333, 7.976, 9.573], [0.175, 3.342, 7.055], [1.573, 8.225, 8.295]], "Sb": [[5.425, 7.718, 8.831], [7.209, 14.209, 0.853], [0.533, 2.81, 4.457], [1.81, 0.864, 0.59], [10.304, 6.126, 3.907], [4.609, 7.717, 4.795], [4.132, 3.321, 4.615], [14.458, 0.05, 4.68], [7.849, 12.235, 8.542], [1.396, 3.208, 13.463], [13.747, 14.5, 1.846], [5.691, 3.445, 10.463], [6.904, 1.621, 8.49], [3.879, 5.676, 1.327], [3.624, 10.893, 10.986], [0.418, 7.408, 13.933], [10.089, 11.432, 12.099], [7.154, 3.303, 13.028], [13.412, 3.61, 11.917], [8.387, 6.029, 13.241], [4.182, 5.234, 12.971], [2.085, 11.194, 13.485]], "Te": [[1.732, 12.474, 7.474], [9.312, 9.627, 14.449], [11.304, 7.84, 11.93], [10.395, 3.395, 9.552], [13.512, 1.427, 8.331], [8.495, 3.459, 2.293], [4.326, 0.71, 7.793], [0.959, 4.911, 1.17], [6.627, 13.708, 11.198], [6.607, 8.783, 6.496], [7.353, 14.29, 5.368], [10.78, 5.258, 0.224], [13.159, 11.059, 4.801], [6.459, 4.901, 4.873], [6.54, 10.899, 3.067], [7.63, 9.788, 9.97], [9.711, 11.609, 6.292], [12.634, 8.819, 1.489], [9.647, 1.826, 12.829], [3.36, 8.863, 1.108], [2.141, 3.667, 8.854], [14.473, 6.889, 4.893], [6.981, 6.615, 1.392], [5.655, 7.657, 12.312], [2.961, 10.084, 4.949], [12.793, 10.445, 8.744], [0.013, 9.452, 11.78], [0.91, 11.794, 1.922], [10.045, 7.368, 8.268], [4.322, 12.787, 14.407], [13.14, 13.98, 12.027], [12.398, 2.494, 1.45], [10.106, 13.571, 9.7], [3.551, 14.062, 3.946], [2.454, 0.251, 11.063], [9.374, 8.755, 4.168], [3.273, 6.469, 7.032], [10.598, 2.069, 5.171], [11.001, 13.29, 0.631]]}}, "structure_as_vasp_had_left_it": {"cubic_cell_side_angstrom": 14.515, "positions_angstrom": {"Ge": [[12.77, 5.957, 13.12], [11.336, 9.413, 6.211], [5.797, 8.712, 0.26], [7.25, 3.964, 7.156], [8.782, 13.756, 13.138], [5.604, 1.231, 3.772], [0.16, 9.478, 3.188], [10.492, 10.156, 2.267], [14.248, 6.632, 8.863], [6.374, 2.124, 1.537], [11.678, 12.827, 7.627], [4.093, 11.046, 7.234], [13.486, 5.475, 6.876], [6.869, 11.0, 0.28], [12.544, 11.723, 13.299], [2.055, 6.491, 12.002], [8.151, 12.975, 3.11], [9.102, 5.587, 10.317], [12.517, 3.662, 3.839], [11.051, 5.707, 6.444], [0.397, 10.144, 6.922], [3.959, 3.008, 1.801], [1.392, 12.367, 10.216], [4.61, 0.484, 12.789], [3.601, 11.564, 2.564], [6.898, 5.448, 9.104], [12.293, 0.347, 6.294], [0.655, 5.06, 10.494], [6.209, 11.104, 12.008], [9.788, 1.408, 1.113], [4.905, 13.268, 6.106], [2.323, 8.616, 10.667], [9.731, 3.757, 7.041], [10.72, 12.489, 3.263], [1.047, 13.761, 13.079], [12.765, 6.256, 2.813], [12.335, 7.957, 9.58], [0.19, 3.315, 7.051], [1.569, 8.231, 8.289]], "Sb": [[5.406, 7.73, 8.836], [7.269, 14.19, 0.855], [0.538, 2.758, 4.448], [1.922, 0.905, 0.567], [10.308, 6.111, 3.909], [4.589, 7.721, 4.785], [4.103, 3.293, 4.572], [14.423, 14.506, 4.66], [7.841, 12.33, 8.584], [1.432, 3.246, 13.456], [13.788, 14.513, 1.787], [5.675, 3.445, 10.474], [6.912, 1.626, 8.503], [3.896, 5.709, 1.326], [3.645, 10.921, 10.96], [0.43, 7.421, 13.946], [10.103, 11.469, 12.113], [7.152, 3.312, 13.044], [13.437, 3.607, 11.916], [8.391, 6.052, 13.255], [4.203, 5.256, 12.971], [2.108, 11.198, 13.474]], "Te": [[1.706, 12.491, 7.482], [9.301, 9.662, 14.454], [11.311, 7.839, 11.942], [10.342, 3.345, 9.551], [13.517, 1.414, 8.336], [8.497, 3.477, 2.304], [4.331, 0.71, 7.803], [0.971, 4.931, 1.177], [6.653, 13.757, 11.255], [6.577, 8.815, 6.494], [7.345, 14.314, 5.364], [10.791, 5.249, 0.219], [13.154, 11.029, 4.821], [6.415, 4.908, 4.873], [6.506, 10.933, 3.078], [7.635, 9.831, 9.936], [9.676, 11.605, 6.32], [12.629, 8.785, 1.493], [9.677, 1.852, 12.876], [3.338, 8.844, 1.09], [2.155, 3.653, 8.86], [14.501, 6.856, 4.881], [6.985, 6.649, 1.403], [5.686, 7.691, 12.304], [2.922, 10.091, 4.963], [12.774, 10.434, 8.757], [0.029, 9.482, 11.79], [0.844, 11.767, 1.879], [10.047, 7.339, 8.279], [4.334, 12.807, 14.451], [13.147, 14.007, 12.04], [12.43, 2.516, 1.434], [10.148, 13.611, 9.728], [3.506, 14.084, 3.966], [2.469, 0.263, 11.067], [9.346, 8.734, 4.175], [3.274, 6.465, 7.038], [10.58, 2.028, 5.162], [11.13, 13.28, 0.683]]}}, "notes_on_the_results": {"why_null": "Values of youngs_modulus_gpa, bulk_modulus_gpa and shear_modulus_gpa that aren't known to be sound are left out."}, "run_times": ["melt and quench on a learned NEP in LAMMPS, and an anneal on PET-MAD-S 1.6, 6 runs (100 atoms): 724 to 1,185 s each on 4 vCPUs (AMD EPYC, Intel Xeon).", "r²SCAN+rVV10 relaxation in our DFT code, 6 runs (100 atoms): 45 to 74 s each on 8 vCPUs (AMD EPYC).", "r²SCAN optical spectrum and HSE06 levels in our DFT code, 6 runs (100 atoms): 112 to 141 s each on 16 vCPUs (AMD EPYC)."]}